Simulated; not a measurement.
{"formula": "C22H12N2O2S", "space_group": "P-1", "property": "Bader charges", "method": {"name": "r²SCAN+rVV10, with Bader's analysis of the density", "program": "our DFT code", "known_error": "In our tests on over 100 crystals, our DFT code's and VASP's mean charges of an element differed by 0.01 e in the median, and by about 0.3 e at most, in perchlorates, where our DFT code's match a calculation with all the electrons."}, "notes": ["Sites are numbered by element in the order of the structure's list, and are given only where an element's atoms differ by 0.05 e or more.", "A Bader charge is not an oxidation state: in a salt it's usually smaller, and in an alloy it also counts how the atoms share the space.", "Our own script averages the atoms' charges, and gives any maximum of the density on a bond between two like atoms of a non-metal or metalloid to those atoms."], "caution": "The crystal's structure or ground state is in some doubt; see the notes after the results.", "structure": {"cell": {"a": 7.035, "b": 10.478, "c": 10.571, "alpha": 97.68, "beta": 93.02, "gamma": 98.95}, "sites": [["C", "2i", 0.1002, 0.3213, 0.467], ["C", "2i", 0.1152, 0.1925, 0.4836], ["C", "2i", 0.1239, 0.3594, 0.349], ["C", "2i", 0.1503, 0.1029, 0.3833], ["C", "2i", 0.1608, 0.2699, 0.2445], ["C", "2i", 0.1732, 0.1379, 0.2596], ["C", "2i", 0.1837, 0.3097, 0.1237], ["C", "2i", 0.2078, 0.0504, 0.1491], ["C", "2i", 0.2133, 0.9148, 0.1528], ["C", "2i", 0.2206, 0.2256, 0.0203], ["C", "2i", 0.2345, 0.0944, 0.0298], ["C", "2i", 0.2511, 0.8255, 0.0343], ["C", "2i", 0.2738, 0.0078, 0.9148], ["C", "2i", 0.2814, 0.8742, 0.9152], ["C", "2i", 0.3061, 0.0604, 0.8002], ["C", "2i", 0.3178, 0.7923, 0.8013], ["C", "2i", 0.3287, 0.658, 0.7939], ["C", "2i", 0.3392, 0.9837, 0.6906], ["C", "2i", 0.3449, 0.8499, 0.687], ["C", "2i", 0.3647, 0.5868, 0.6811], ["C", "2i", 0.3787, 0.7739, 0.5724], ["C", "2i", 0.3891, 0.6439, 0.5691], ["H", "2i", 0.0702, 0.3891, 0.5473], ["H", "2i", 0.0966, 0.1626, 0.5772], ["H", "2i", 0.1134, 0.4579, 0.3323], ["H", "2i", 0.1602, 0.0047, 0.3994], ["H", "2i", 0.1696, 0.4092, 0.1123], ["H", "2i", 0.236, 0.2633, 0.9306], ["H", "2i", 0.3081, 0.6099, 0.8772], ["H", "2i", 0.3069, 0.1628, 0.796], ["H", "2i", 0.3742, 0.4844, 0.6799], ["H", "2i", 0.3632, 0.0274, 0.604], ["H", "2i", 0.3952, 0.8198, 0.4867], ["H", "2i", 0.4141, 0.5864, 0.4804], ["O", "2i", 0.0225, 0.6182, 0.2117], ["O", "2i", 0.3711, 0.6675, 0.2734], ["N", "2i", 0.1858, 0.854, 0.2514], ["N", "2i", 0.2515, 0.7062, 0.0548], ["S", "2i", 0.2059, 0.6991, 0.206]], "relaxed_in": "r²SCAN+rVV10", "starting_structure": "a measured one from the Crystallography Open Database"}, "values": {"mean_charges_e": {"C": 0.04, "H": 0.08, "O": -1.36, "N": -1.36, "S": 3.52}, "charges_of_unlike_sites_e": {"C1": -0.02, "C2": -0.04, "C3": -0.03, "C4": -0.04, "C5": 0.0, "C6": 0.0, "C7": -0.02, "C8": 0.02, "C9": 0.66, "C10": -0.02, "C11": -0.02, "C12": 0.66, "C13": -0.02, "C14": 0.02, "C15": -0.02, "C16": -0.01, "C17": -0.02, "C18": -0.03, "C19": 0.0, "C20": -0.04, "C21": -0.03, "C22": -0.02, "H1": 0.07, "H2": 0.06, "H3": 0.09, "H4": 0.1, "H5": 0.09, "H6": 0.07, "H7": 0.12, "H8": 0.07, "H9": 0.07, "H10": 0.06, "H11": 0.06, "H12": 0.08}, "mean_basin_volumes_Å3": {"C": 9.9, "H": 6.2, "O": 19.2, "N": 15.9, "S": 4.8}}, "ground_state": {"method": "r²SCAN+rVV10", "program": "our DFT code", "energy_above_hull_meV_per_atom": 243, "magnetic_order": "none"}, "notes_on_the_results": {"notes": ["The basins leave out 3% of the cell, where the density is under 0.001 electrons per bohr³.", "The remaining notes are on the crystal's structure and ground state.", "In our tests on crystals of molecules, so narrow a gap in r²SCAN+rVV10 was typically 25 to 40% narrower than HSE06's, which may itself be too narrow."]}, "run_times": {"this_property": ["Our DFT code, r²SCAN+rVV10 single point with Bader charges (78 atoms, 60 k-points): 91 s on 16 vCPUs (Intel Xeon)."]}}